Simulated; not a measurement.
{"property": "formation energy and charge levels of a defect in a 2D semiconductor or insulator", "host": "monolayer ZrS₂ (1T)", "formula": "ZrS2", "defect": "H on a site of S", "symbol": "H_S", "series": ["Atoms on a site of S, in monolayer ZrS₂, with what is put in changing", "Monolayers with H on the site of an anion, with the host changing"], "method": "Plane-wave PAW DFT in our DFT code, on a free-standing monolayer that repeats only in its plane, with no symmetry and no vibrations. r²SCAN+rVV10 made 46 rough relaxations in a cell of 36 sites at one k-point, from different sites, remade bonds, random moves and net spins, and from the lowest neutral shapes among 120 relaxations in the learned potential PET-MAD and in another. r²SCAN+rVV10 relaxed the lowest few at each charge in the main cell of 108 sites at Γ, and HSE06, which has no dispersion here, relaxed the lowest few of those, and each charge's shape at the next. r²SCAN+rVV10 also tried HSE06's lowest. rev-vdW-DF2 relaxed only r²SCAN+rVV10's lowest, or failing that HSE06's. Each of these three functionals has its own lattice, which is held. Forces were brought under 0.025 eV/Å. The charges from −2 to +2 were tried. The screened hybrid is a single point on HSE06's structure. It is r²SCAN with a share of exact exchange that follows the sheet's calculated screening, from 9% at short range to 100% at long range. Spin–orbit coupling is only in the values that name it, which are single points with any moment along the normal. Each listed charge's lowest state in the main cell was tested by our DFT code's search for lower electronic states. A charged cell is corrected to a lone defect by our own form of the dielectric-slab correction (after Komsa and others, Phys. Rev. X 4, 031044), with r²SCAN+rVV10's static polarisabilities and the far atoms' potentials.", "lab_check_and_known_error": "This kind missed its lab check for levels, sites and ionisation energies, and passed it for the type of doping. The levels were measured by tunnelling in Mo and W dichalcogenides on substrates, while these sheets are free, and are themselves uncertain by 0.1 to 0.35 eV. With spin–orbit shifts added, HSE06's one-electron levels missed 21 measured depths by 0.30 eV on average (14% of the gap, against a mark of 10%), mostly by being shallower, and ordered 87% of clearly different pairs rightly. Its charge transition levels missed 12 by 0.29 eV (15%), the screened hybrid's by 0.27 (14%), and both ordered only 55% rightly. HSE06 had the measured type of doping in 24 of 26 cases, and the site, shape or spin in 10 of 14, some of them measured on thicker crystals, and two hosts' ionisation energies missed by 3% on average. Before doubtful measurements were set aside those were 25 of 29, 10 of 15 and, for three hosts, 6%. No formation energy was checked against a measurement. In r²SCAN+rVV10, and mostly in Mo and W dichalcogenides, a cell about twice as large moved formation energies and levels by 0.02 eV on average (under 1% of the mean energy or gap), though a shallow carrier's can move by 0.2. In that functional VASP repeated 49 formation energies to 0.02 eV on average (0.7% of their mean size), and 99 levels to under 0.01 eV (0.3% of the gap). In 59 cases from across this kind, a search with three times the starts found an HSE06 state that was over 0.1 eV lower (4% of a typical gap) at 10 of 195 charges, by up to 0.85 eV, though at none in a Mo or W dichalcogenide.", "definitions": "A defect counts as named while its guests stay near their sites and no other atom leaves its own by most of a bond. Other defects of the same atoms, such as swaps, weren't searched in full. Charge transition levels are thermodynamic, between the lowest shapes and spins found at each charge, and include the weakly screened energy of charging a sheet in vacuum. Of the band gaps, only the screened hybrid's and G₀W₀'s have that energy too, so a level just beyond another method's edge (a negative depth) can be inside a free sheet's gap. The screened hybrid's depths can be a few tenths of an eV too large, as its gap is mostly wider than G₀W₀'s and lacks spin–orbit coupling. A substrate or a dielectric would narrow the gap, and make donors and acceptors shallower. A carrier spreads over the cell if its mean weight on the outer half of the atoms is over 60% of that on all. A charge that is only such a carrier isn't counted, and a method that doesn't hold a charge has no value for its levels. A defect that is positive at mid-gap acts as a donor, and one that is negative as an acceptor, while a neutral one may still be a deep trap. There two charges are given where a level lies within 0.1 eV, and a neutral defect's spread carrier counts as given up. The screening length is 2π times the in-plane polarisability. One-electron levels are Kohn–Sham eigenvalues above that method's valence band, aligned by the far atoms with no charge correction. They're among the ten bands on either side of the last filled one, less those that spread over the cell. Without spin or spin–orbit coupling each holds two electrons. HSE06's solid reservoirs have r²SCAN+rVV10's cells, which are scaled to its own minimum unless they hold layers, chains or molecules. In a limit that is rich in one of the host's elements, the monolayer sets the other's, and no further compound is considered. A method in which the monolayer is unstable against its elements has no such limits. Heights count from the bent sheet, and nearest atoms are in Å from the defect's middle, with z along the normal. Moments are Hirshfeld's. A small v is a vacancy.", "notes": ["At the charge +2, r²SCAN+rVV10 didn't hold a further hole at the defect.", "At the charge -1, r²SCAN+rVV10 didn't hold a further electron at the defect.", "At the charge -2, r²SCAN+rVV10 didn't hold a further electron at the defect."], "host_values": {"lattice_constants_Å": {"HSE06": [3.678], "r²SCAN+rVV10": [3.678], "rev-vdW-DF2": [3.664]}, "bonds_in_HSE06_Å": {"Zr–S": [2.56]}, "band_gap_eV": {"HSE06": 2.05, "screened hybrid": 2.86, "r²SCAN+rVV10": 1.54, "rev-vdW-DF2": 1.14, "r²SCAN+rVV10 with spin–orbit coupling": 1.49, "G₀W₀ from r²SCAN, on HSE06's structure": 2.77}, "valence_band_from_the_vacuum_eV": {"HSE06": -7.11, "screened hybrid": -7.51, "r²SCAN+rVV10": -6.8, "rev-vdW-DF2": -6.59, "r²SCAN+rVV10 with spin–orbit coupling": -6.76}, "static_screening_length_in_r²SCAN+rVV10_Å": 122.3, "carriers_trapped_by_the_perfect_sheet": {"about": "In the same cells and methods, the sheet with no defect was searched for a pair of holes or of electrons that traps itself, from joined atoms and broken bonds, and in HSE06 for a single carrier, from a few distortions. A positive depth means that they are lower trapped than in the band, and a negative one that the state is metastable. No barrier to trapping was calculated, and none of this was checked against a measurement.", "states": [{"carriers": "two holes", "structure_in_HSE06": "Of the host's atoms, these have drawn together: S–S from 3.68 to 2.08 Å. Of the host's atoms, these have drawn apart: S–Zr from 2.56 to 3.67 Å (×2). The sheet bends by 0.3 Å across the cell.", "transition": "(+2/0)", "above_the_valence_band_eV": {"HSE06": -0.04, "screened hybrid": 0.24, "r²SCAN+rVV10": -0.44}}]}, "formation_energy_eV_per_formula_unit": {"HSE06": -5.29, "r²SCAN+rVV10": -5.19, "rev-vdW-DF2": -4.7}}, "formation_energy_when_neutral_eV": {"caution": "Some of these results are doubtful; see the notes after them.", "from H₂ gas and α-S": {"HSE06": 2.59, "r²SCAN+rVV10": 2.5, "rev-vdW-DF2": 2.19}, "on the two limits": "They are lower bounds, since a guest's own compounds with the host's elements may form first, which can raise them by several eV.", "Zr-rich, with H from H₂ gas": {"HSE06": -0.05, "r²SCAN+rVV10": -0.1, "rev-vdW-DF2": -0.16}, "S-rich, with H from H₂ gas": {"HSE06": 2.59, "r²SCAN+rVV10": 2.5, "rev-vdW-DF2": 2.19}, "notes_on_the_results": {"caution": ["A carrier spreads over the cell, so this value depends on the cell's size. In r²SCAN+rVV10 it moves by +0.13 eV from Γ to the zone's boundary."]}}, "charge_with_the_Fermi_level_at_mid_gap": {"HSE06": "+1", "screened hybrid": "+1", "r²SCAN+rVV10": "+1", "rev-vdW-DF2": "+1"}, "charges_stable_within_the_gap": {"HSE06": [1, 0], "screened hybrid": [1, 0]}, "charge_transition_levels": [{"transition": "(+1/0)", "caution": "Some of these results are doubtful; see the notes after them.", "from_the_vacuum_eV": {"HSE06": -5.3, "screened hybrid": -5.3, "r²SCAN+rVV10": -5.46, "rev-vdW-DF2": -5.65, "r²SCAN+rVV10 with spin–orbit coupling": -5.46}, "above_the_valence_band_eV": {"HSE06": 1.81, "screened hybrid": 2.21, "r²SCAN+rVV10": 1.33, "rev-vdW-DF2": 0.95, "r²SCAN+rVV10 with spin–orbit coupling": 1.29}, "below_the_conduction_band_eV": {"HSE06": 0.24, "screened hybrid": 0.65, "r²SCAN+rVV10": 0.2, "rev-vdW-DF2": 0.19, "r²SCAN+rVV10 with spin–orbit coupling": 0.2}, "notes_on_the_results": {"caution": ["A carrier spreads over the cell, so this is a shallow, band-like level whose depth is mostly set by the cell's size, above all in the screened hybrid. In r²SCAN+rVV10 it moves by +0.07 eV from Γ to the zone's boundary."]}}], "agreement_of_the_methods": "HSE06, r²SCAN+rVV10 and rev-vdW-DF2 agree on the sign of the formation energy from the elements, and span 0.40 eV, or 15% of the largest. HSE06, screened hybrid, r²SCAN+rVV10 and rev-vdW-DF2 agree on its charge at mid-gap. From the vacuum, the 4 functionals' (+1/0) levels span 0.35 eV, or 17% of HSE06's gap.", "states": [{"charge": 1, "method": "HSE06", "net_spin_μB": 0, "structure": "One H lies 0.87 Å inwards from a site of S, with 3 Zr at 2.29 (×2) and 2.31 Å. The sheet bends by 0.2 Å across the cell.", "Bader_charges_e": ["H -0.65"], "one_electron_levels_in_the_gap_eV": {"HSE06": [], "r²SCAN+rVV10 with spin–orbit coupling": []}, "charge_correction_eV": 0.44, "nearest_atoms": ["H 0.00 0.00 0.36", "Zr 0.00 -2.17 -0.36", "Zr 1.89 1.10 -0.37", "Zr -1.90 1.10 -0.37", "S 1.88 -1.08 -1.69", "S -1.88 -1.08 -1.69", "S 0.00 2.17 -1.69", "S 1.78 3.06 1.25", "S -1.75 -3.06 1.25", "S -1.79 3.06 1.25", "S 1.75 -3.06 1.25", "S 3.53 0.03 1.25", "S -3.54 0.03 1.25"]}, {"charge": 0, "method": "HSE06", "net_spin_μB": 1, "structure": "One H lies 0.86 Å inwards from a site of S, with 3 Zr at 2.29 Å. The sheet bends by 0.2 Å across the cell.", "Bader_charges_e": ["H -0.65"], "electrons_spread_over_the_cell": 1, "one_electron_levels_in_the_gap_eV": {"HSE06": [], "r²SCAN+rVV10 with spin–orbit coupling": []}, "nearest_atoms": ["H 0.00 0.00 0.39", "Zr 0.00 -2.17 -0.33", "Zr -1.89 1.09 -0.33", "Zr 1.89 1.09 -0.33", "S -1.88 -1.08 -1.66", "S 1.88 -1.08 -1.66", "S 0.00 2.18 -1.66", "S -1.79 3.06 1.28", "S 1.76 -3.08 1.27", "S 1.79 3.06 1.27", "S 3.55 0.02 1.27", "S -1.76 -3.08 1.27", "S -3.55 0.02 1.27"]}], "run_times": ["r²SCAN+rVV10 single point in our DFT code (36 atoms): 11 s on 4 vCPUs (AMD EPYC).", "r²SCAN+rVV10 rough relaxations of the search, up to eight in turn, in our DFT code, 12 runs (36 atoms): 44 to 1,169 s each on 4 vCPUs (AMD EPYC, Intel Xeon).", "relaxations with a learned potential, and not DFT (36 atoms): 2 s on one shared H100.", "relaxations with the learned potential PET-MAD, and not DFT (36 atoms): 48 s on 16 vCPUs (Intel Xeon).", "r²SCAN+rVV10 single point in our DFT code, 4 runs (108 atoms): 44 to 152 s each on 16 vCPUs (AMD EPYC, Intel Xeon).", "r²SCAN+rVV10 relaxation in our DFT code, 6 runs (108 atoms): 70 to 283 s each on 16 vCPUs (AMD EPYC, Intel Xeon).", "HSE06 single point in our DFT code (108 atoms): 15 s on one H200.", "HSE06 relaxation in our DFT code, 2 runs (108 atoms): 488 to 511 s each on 16 vCPUs (Intel Xeon).", "HSE06 search for a lower electronic state in our DFT code, 2 runs (108 atoms): 39 to 46 s each on one H100.", "r²SCAN+rVV10 search for a lower electronic state in our DFT code, 2 runs (108 atoms): 164 to 176 s each on 16 vCPUs (AMD EPYC).", "screened hybrid single point in our DFT code (108 atoms): 37 s on one H200.", "screened hybrid single point with a search for a lower electronic state in our DFT code, 2 runs (108 atoms): 45 to 136 s each on one H100.", "rev-vdW-DF2 single point in our DFT code (108 atoms): 35 s on 16 vCPUs (AMD EPYC).", "rev-vdW-DF2 relaxation with a search for a lower electronic state in our DFT code, 2 runs (108 atoms): 233 to 952 s each on 16 vCPUs (Intel Xeon).", "r²SCAN+rVV10 spin–orbit single point in our DFT code (108 atoms): 15 s on one H200.", "r²SCAN+rVV10 spin–orbit single point with a search for a lower electronic state in our DFT code, 2 runs (108 atoms): 20 to 42 s each on one H100."]}